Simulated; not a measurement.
{"formula": "NaCoCrF6", "space_group": "P-31c", "property": "relaxed structure and formation energy", "method": {"name": "r²SCAN+U (U = 2.3 eV on Co and 1 eV on Cr)", "program": "dft", "known_error": "On oxides and halides with a U in our tests, it missed measured formation enthalpies by 0.03 eV per atom and volumes by 1% on average. Its competing phases and elements may have used any of our builds. Put on one zero, their energies agreed within 0.13 meV per atom in nine of ten, but about one magnetic run in fifty ended in another state."}, "notes": ["A learned potential took the relaxation's first steps, and DFT finished it. No distortion of lower symmetry was looked for, except any that an order of spins or orbitals brings, so the crystal may be unstable against one.", "The hull is built from a list of measured and predicted phases of these elements, in the same method. Most of those were relaxed by a learned potential and then loosely by DFT, which in a few left the potential's cell as it was.", "The energies of the metals with a U, and of O₂, F₂ and Cl₂, each have a shift that is fitted to measured formation enthalpies.", "In our tests on fluorides of Cr and Co, the method favoured the metal's higher valence by about 0.2 eV per metal atom, which bears on the energy above the hull.", "The formation energy is relative to bcc Na, Co's fitted energy, Cr's fitted energy and F₂'s fitted energy.", "Our list of phases has no other structure of this formula, so none was compared.", "In our tests on five chlorides and bromides, the gap in r²SCAN with a U was up to 1.5 eV too narrow. We have tested no fluoride, whose gap may be several eV too narrow.", "r²SCAN+U can choose the wrong magnetic order, or give one to a crystal that really has none."], "caution": "Some of these results are doubtful; see the notes after them.", "structure": {"cell": {"a": 5.24, "c": 9.544}, "sites": [["Na", "2b", 0, 0, 0], ["Co", "2c", "1/3", "2/3", 0.25], ["Cr", "2d", "2/3", "1/3", 0.25], ["F", "12i", 0.0188, 0.3663, 0.6411]], "relaxed_in": "r²SCAN+U (U = 2.3 eV on Co and 1 eV on Cr)", "before_relaxation": {"source": "a calculated one from the Alexandria database", "space_group": "P-31c", "cell": {"a": 5.323, "c": 9.783}, "sites": [["Na", "2b", 0, 0, 0], ["Co", "2c", "1/3", "2/3", 0.25], ["Cr", "2d", "2/3", "1/3", 0.25], ["F", "12i", 0.0161, 0.3666, 0.6419]]}}, "values": {"formation_energy_eV_per_atom": -2.83, "energy_above_hull_meV_per_atom": 7, "band_gap_eV": 4.1, "gap_is_direct": false, "least_direct_gap_eV": 4.11, "density_g_per_cm3": 3.63, "volume_Å3_per_atom": 12.61, "magnetic_order": "ferromagnetic", "kind_of_order_is_decided_in_this_method": false, "net_moment_μB_per_formula_unit": 6.0, "dimensions_of_bonding": 3, "is_polar": false, "nearest_neighbours_Å": {"Cr–F": 1.92, "Co–F": 2.05, "Na–F": 2.31}, "neighbours": {"Na": "6 F at 2.31 Å [NaF₆ octahedron]", "Co": "6 F at 2.05 Å [CoF₆ octahedron, angles 77 to 97°]", "Cr": "6 F at 1.92 Å [CrF₆ octahedron, angles 84 to 93°]", "F": "1 Cr at 1.92 Å, 1 Co at 2.05 Å (Cr–F–Co 99°) and 1 Na at 2.31 Å"}, "shortest_distances_of_other_pairs_Å": {"Co–Cr": 3.03, "Na–Co": 3.85, "Na–Cr": 3.85}, "lowest_mixture_of_other_formulas": [{"formula": "NaCrF4", "space_group": "P2_1/c", "share_of_atoms": 0.667, "formation_energy_eV_per_atom": -3.074, "structure_is_from": "the Materials Project"}, {"formula": "CoF2", "space_group": "P4_2/mnm", "share_of_atoms": 0.333, "formation_energy_eV_per_atom": -2.363, "structure_is_from": "the Materials Project"}], "energy_above_that_mixture_meV_per_atom": 7}, "notes_on_the_results": {"notes": ["Through its 6 F, Na shares corners with 6 Co and 6 Cr. Through its 6 F, Co shares edges with 3 Cr, and corners with 6 Na. Through its 6 F, Cr shares edges with 3 Co, and corners with 6 Na.", "The magnetic order is undecided, since the lowest states are too close to rank with confidence.", "Occupations of the d shells' natural orbitals, out of 1 for each spin, with U = 2.3 eV on Co and 1 eV on Cr: Co, majority 1.00 × 5 and minority 1.00 × 2, 0.09 × 2, 0.03; Cr, majority 0.98 × 2, 0.97, 0.24 × 2 and minority 0.20 × 2, 0.09 × 2, 0.08.", "The electrons with a U may settle in several states, and this is the lowest that a search found in this cell.", "The band gap runs from the top of the valence bands at M in the minority spin to the bottom of the conduction bands at a point near k = (0.43, 0.14, 0.25) in the other. At their nearest, the two edges' k-points lie 0.24 Å⁻¹ apart. The least direct gap within one spin lies at M. Here k is in the reciprocal axes of the conventional cell."]}, "run_times": {"relaxation_and_ground_state": ["The learned potential PET-OMat, first guess at the structure, which DFT may not use (18 atoms): 8 s on 4 vCPUs (Intel Xeon).", "r²SCAN+U single point, 14 runs (18 atoms): from 7 s (48 k-points, light settings) to 28 s (100 k-points, spin-polarised, light settings) on 4 vCPUs (Intel Xeon), summing to 3.3 min.", "r²SCAN+U single point, 11 runs (spin-polarised): from 6 s (36 atoms, 50 k-points, light settings) to 24 s (18 atoms, 196 k-points) on 16 vCPUs, summing to 2.6 min.", "r²SCAN+U search for the lowest filling of the orbitals, 2 runs (18 atoms, 12 k-points, spin-polarised, light settings): 13 s to 4.7 min each on 4 vCPUs (Intel Xeon).", "r²SCAN+U relaxation (18 atoms, 48 k-points, spin-polarised, 6 steps): 10 s on 16 vCPUs (Intel Xeon).", "r²SCAN+U single point with band energies, 2 runs (18 atoms, 196 k-points, spin-polarised): 8 s (bands at 54 k-points) and 22 s (bands at 18 k-points) on 16 vCPUs (AMD EPYC).", "Together these used 86 vCPU-minutes."]}}